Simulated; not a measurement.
{"formula": "V5CoPt4", "space_group": "P4/mmm", "property": "magnetic ground state among collinear orders", "method": {"name": "r²SCAN", "program": "dft", "known_error": "On metals of V to Ni other than oxides and halides in our tests, it told rightly whether a magnet has a net moment or is an antiferromagnet in 82 of 96, made strong magnets' net moments 14% too large on average, and gave moments to 13 of 22 that have no magnetic order. Its competing phases and elements may have used any of our builds. Put on one zero, their energies agreed within 0.13 meV per atom in nine of ten, but about one magnetic run in fifty ended in another state."}, "notes": ["The moments are spins alone, and a site's is that within a sphere whose radius is about 0.4 of its atom's shortest bond.", "A label such as V1 counts that element's sites, in the structure's order.", "The values with spin–orbit coupling rest on a further run, with no atom moved and the spins started along c. All the others leave it out.", "r²SCAN puts the magnetic metals Cr, Fe and Co too low in energy beside many of their compounds, so one that has been made can seem unstable, most of all where that element is among its competing phases.", "Plain r²SCAN's moments in the antiferromagnetic metals that we tested were about right where the measured ones are large, but 1 to 2 μB too high where those are about 2 μB or less. Plain r²SCAN also gives moments, small or large, to many metals that have no magnetic order."], "caution": "Some of these results are doubtful; see the notes after them.", "structure": {"cell": {"a": 2.699, "c": 18.881}, "sites": [["V", "1a", 0, 0, 0], ["V", "2g", 0, 0, 0.2058], ["V", "2g", 0, 0, 0.4121], ["Co", "1d", 0.5, 0.5, 0.5], ["Pt", "2h", 0.5, 0.5, 0.103], ["Pt", "2h", 0.5, 0.5, 0.3078]], "relaxed_in": "r²SCAN", "starting_structure": "a calculated one from the Alexandria database"}, "values": {"magnetic_order": "antiferromagnetic", "kind_of_order_is_decided_in_this_method": true, "net_moment_μB_per_formula_unit": 0.0, "site_moments_μB": {"V1": [1.07, -1.07], "V2": [1.02, -1.02], "V3": [0.83, -0.83], "Co": [1.41, -1.41]}, "with_spin_orbit": {"sizes_of_spin_moments_μB": {"V": {"from": 0.8, "to": 1.03}, "Co": 1.39}}, "without_it_on_the_same_k_points": {"sizes_of_spin_moments_μB": {"V": {"from": 0.81, "to": 1.06}, "Co": 1.4}}, "list_of_orders": [{"order": "the ground state's order (spins opposed in half of the Co–V3 pairs at 2.50 Å, none of the V3–V3 pairs at 3.24 Å, none of the V1–V2 pairs at 3.88 Å and none of the V2–V3 pairs at 3.91 Å)", "energy_meV_per_magnetic_atom": -31}, {"order": "spins opposed in half of the Co–V3 pairs at 2.50 Å, all of the V3–V3 pairs at 3.24 Å, none of the V1–V2 pairs at 3.88 Å and none of the V2–V3 pairs at 3.91 Å", "energy_meV_per_magnetic_atom": -28}, {"order": "spins opposed in half of the Co–V3 pairs at 2.50 Å, none of the V3–V3 pairs at 3.24 Å, none of the V1–V2 pairs at 3.88 Å and all of the V2–V3 pairs at 3.91 Å", "energy_meV_per_magnetic_atom": -27}, {"order": "parallel spins (0.5 μB on only 2/5 of the V)", "energy_meV_per_magnetic_atom": 0}, {"order": "spins opposed in all of the Co–V3 pairs at 2.50 Å and none of the V3–V3 pairs at 3.24 Å (0.4 μB on only 2/5 of the V and 0.5 μB on Co)", "energy_meV_per_magnetic_atom": 17.7}]}, "ground_state": {"method": "r²SCAN", "program": "dft", "energy_above_hull_meV_per_atom": 58}, "notes_on_the_results": {"notes": ["By their coarse meshes of k-points, the list's energies can be several meV off.", "Spins are opposed in half of the Co–V3 pairs at 2.53 Å and in all of the Co–Co pairs at 2.70 Å. The spins form alternating (110) layers, 1.9 Å apart.", "This is the lowest state found from 34 collinear starts. The list's distances and energies, per V or Co atom, are from rougher runs with fewer k-points, on the structure relaxed from parallel spins. With the two compared states relaxed and with the full k-points, this state lies 34 meV per V or Co atom below parallel spins. The list leaves out further states, from −26 up."]}}